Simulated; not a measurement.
{"formula": "Sc3Np(BO3)4", "space_group": "R3", "property": "Mössbauer parameters", "of": {"nucleus": "237Np"}, "method": {"name": "r²SCAN", "program": "dft", "known_error": "In our tests its isomer shifts missed 6 measured ones by 6 mm/s on average, of a range of 92."}, "notes": ["The parameters are for atoms at rest. They are calculated with harder PAW data than usual. Velocities are for the γ ray of 59.54 keV. They are calculated without the U, on the structure and in the magnetic order that r²SCAN+U gave. The coupling is eQVzz, for the ground level's tabulated quadrupole moment Q of +3886 mb (Stone, IAEA, INDC(NDS)-0833, 2021).", "The isomer shift is against NpAl₂, from the density at the nucleus by a straight line that is fitted to the measured shifts of 6 sites. So few sites, of which only one is in a metal, make the known error itself unsure. The one of Np(VI) was missed by 16 mm/s when it was left out of the fit. We haven't compared this nucleus's calculated couplings with measured ones.", "Spin–orbit coupling is left out, which can move the gradients at and beside Np. In our tests it moved some heavy elements' by next to nothing, and Bi's in Bi₂Se₃ by over half.", "The gradients are those of the magnetic state, whose order, uneven filling of the orbitals or slight distortion can give a site a gradient or an asymmetry that the structure's symmetry forbids.", "The remaining notes are on the crystal's structure and ground state.", "The ground state's moments on neptunium are the spins alone, without the orbital moments that spin–orbit coupling brings. The real moments on neptunium, and their order, may be quite different, or they may vanish.", "With spin–orbit coupling a gap in r²SCAN+U is usually too narrow, so it needn't be nearer the real one than the gap without.", "r²SCAN+U can choose the wrong magnetic order, or give one to a crystal that really has none."], "caution": "The crystal's structure or ground state is in some doubt; see the notes after the results.", "values": {"sites": {"Np": {"isomer_shift_mm_per_s": 34, "quadrupole_coupling_mm_per_s": null}}}, "structure": {"cell": {"a": 9.814, "c": 7.932}, "sites": [["Sc", "9b", 0.008, 0.5518, 0], ["Np", "3a", 0, 0, 0.9769], ["B", "3a", 0, 0, 0.5033], ["B", "9b", 0.1191, 0.3374, 0.8334], ["O", "9b", 0.0112, 0.5958, 0.5076], ["O", "9b", 0.0162, 0.1993, 0.1794], ["O", "9b", 0.1319, 0.4423, 0.4839], ["O", "9b", 0.1437, 0.1369, 0.5039]], "relaxed_in": "r²SCAN+U (U = 1 eV on Np)", "starting_structure": "a calculated one from the Alexandria database"}, "ground_state": {"method": "r²SCAN+U", "program": "dft", "energy_above_hull_meV_per_atom": 0, "magnetic_order": "ferromagnetic", "kind_of_order_is_decided_in_this_method": false}, "notes_on_the_results": {"notes": ["At Np the calculation gives a quadrupole coupling eQVzz of −22.83 mm/s, from Vzz = −11.7 along c and η = 0, with Vzz in 10²¹ V/m².", "No quadrupole coupling is given as a value, since the f shell may be partly filled, and this calculation can't be relied on for which of its orbitals are filled.", "No hyperfine field is given, since at Np it usually comes mostly from the 5f electrons' orbital moment, which needs spin–orbit coupling.", "The remaining notes are on the crystal's structure and ground state.", "The crystal's relaxation began in space group R32 with 20 atoms in the primitive cell, and didn't keep that symmetry.", "The magnetic order is undecided, since the lowest states are too close to rank with confidence.", "The gap depends on the order: in r²SCAN+U and on the same k-points, another state, with opposed spins and no net moment, has a gap that is 0.12 eV wider.", "The electrons with a U may settle in several states, and this is the lowest that a search found in this cell. An order of f orbitals can distort a crystal far more here than it really does."]}, "run_times": {"this_property": ["r²SCAN single point (20 atoms, 54 k-points, spin-polarised): 27 s on 4 vCPUs (Intel Xeon).", "r²SCAN single point (20 atoms, 176 k-points, spin-polarised): 20 s on 16 vCPUs (Intel Xeon).", "r²SCAN single point with electric field gradients (20 atoms, 176 k-points, spin-polarised, 800 eV cutoff): 1.8 min on 16 vCPUs (Intel Xeon).", "Together these used 36 vCPU-minutes."]}}